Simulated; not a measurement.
{"formula": "KCr3S5", "space_group": "C2/m", "property": "relaxed structure and formation energy", "method": {"name": "r²SCAN", "program": "dft", "known_error": "On compounds other than oxides and halides in our tests, it missed measured formation enthalpies by 0.06 eV per atom and volumes by 1.6% on average. Its competing phases and elements may have used any of our builds. Put on one zero, their energies agreed within 0.13 meV per atom in nine of ten, but about one magnetic run in fifty ended in another state."}, "notes": ["A learned potential took the relaxation's first steps, and DFT finished it. No distortion of lower symmetry was looked for, except any that an order of spins or orbitals brings, so the crystal may be unstable against one.", "The hull is built from a list of measured and predicted phases of these elements, in the same method. Most of those were relaxed by a learned potential and then loosely by DFT, which in a few left the potential's cell as it was.", "In our tests the cohesive energies of 22 transition metals missed by 0.4 eV per atom on average, and a compound carries its elements' errors in proportion.", "A label such as Cr1 counts that element's sites, in the structure's order.", "The formation energy is relative to bcc K, antiferromagnetic bcc Cr and orthorhombic S₈.", "Our list of phases has no other structure of this formula, so none was compared.", "Its gap is called direct or indirect in the zone of the magnetic cell, which is twice as large as the crystal's primitive cell and folds its bands.", "r²SCAN can choose the wrong magnetic order, or give one to a crystal that really has none."], "caution": "Some of these results are doubtful; see the notes after them.", "values": {"formation_energy_eV_per_atom": -1.182, "energy_above_hull_meV_per_atom": 0, "cohesive_energy_eV_per_atom": 4.08, "band_gap_eV": 1.34, "gap_is_direct": false, "least_direct_gap_eV": 1.45, "density_g_per_cm3": 3.42, "volume_Å3_per_atom": 19.19, "magnetic_order": "antiferromagnetic", "kind_of_order_is_decided_in_this_method": true, "net_moment_μB_per_formula_unit": 0.0, "dimensions_of_bonding": 3, "is_polar": false, "nearest_neighbours_Å": {"Cr–S": 2.34, "K–S": 3.19}, "neighbours": {"K": "8 S at 3.19 to 3.68 Å and 2 K at 3.52 Å", "Cr1 and Cr2": "6 S at 2.37 to 2.49 Å [CrS₆ octahedron, angles 84 to 96°]", "Cr3 and Cr4": "6 S at 2.34 to 2.51 Å and 1 Cr at 2.91 Å [CrS₆ octahedron, angles 84 to 98°]", "S1": "5 Cr (1 at 2.42, 2 at 2.48 and 2 at 2.51 Å)", "S2": "3 Cr (2 at 2.39 and 1 at 2.49 Å) and 3 K (2 at 3.38 and 1 at 3.68 Å)", "S3": "3 Cr (1 at 2.34 and 2 at 2.37 Å) and 2 K at 3.20 Å", "S4": "3 Cr (1 at 2.37 and 2 at 2.42 Å) and 2 K at 3.19 Å", "S5": "4 Cr (2 at 2.37 and 2 at 2.42 Å) and 1 K at 3.31 Å"}, "shortest_distances_of_other_pairs_Å": {"K–Cr": 3.86}, "lowest_mixture_of_other_formulas": [{"formula": "K3Cr11S18", "space_group": "C2/m", "share_of_atoms": 0.889, "formation_energy_eV_per_atom": -1.169, "structure_is_from": "the Materials Project"}, {"formula": "KCrS2", "space_group": "R-3m", "share_of_atoms": 0.111, "formation_energy_eV_per_atom": -1.262, "structure_is_from": "the Materials Project"}], "energy_above_that_mixture_meV_per_atom": -2}, "structure": {"cell": {"a": 19.297, "b": 3.523, "c": 12.169, "beta": 123.39}, "sites": [["K", "4i", 0.2463, 0, 0.327], ["Cr", "2a", 0, 0, 0], ["Cr", "2c", 0, 0, 0.5], ["Cr", "4i", 0.3368, 0, 0.1119], ["Cr", "4i", 0.4827, 0, 0.7273], ["S", "4i", 0.0737, 0, 0.8909], ["S", "4i", 0.0959, 0, 0.4234], ["S", "4i", 0.2433, 0, 0.8827], ["S", "4i", 0.4176, 0, 0.8455], ["S", "4i", 0.4251, 0, 0.3494]], "relaxed_in": "r²SCAN", "before_relaxation": {"source": "a calculated one from the Materials Project", "space_group": "C2/m", "cell": {"a": 19.382, "b": 3.523, "c": 12.195, "beta": 123.35}, "sites": [["K", "4i", 0.2462, 0, 0.3259], ["Cr", "2a", 0, 0, 0], ["Cr", "2c", 0, 0, 0.5], ["Cr", "4i", 0.3358, 0, 0.1111], ["Cr", "4i", 0.4787, 0, 0.7251], ["S", "4i", 0.0727, 0, 0.8891], ["S", "4i", 0.0969, 0, 0.426], ["S", "4i", 0.2433, 0, 0.8824], ["S", "4i", 0.4166, 0, 0.8467], ["S", "4i", 0.4274, 0, 0.3478]]}}, "notes_on_the_results": {"notes": ["Through their 6 S, Cr1 and Cr2 each share edges with 6 Cr, and corners with 4 Cr (Cr–S–Cr 129 to 131°). Through its 6 S, Cr3 shares a face with 1 Cr, edges with 4 Cr, and corners with 6 Cr (Cr–S–Cr 129 to 133°). Through its 6 S, Cr4 shares a face with 1 Cr, edges with 6 Cr, and corners with 2 Cr (Cr–S–Cr 133°). That count leaves out K.", "The relaxed crystal is itself among the listed phases, one from the Materials Project, and the Materials Project or the COD lists a sample in its space group.", "In its magnetic order, a distortion shifts atoms by up to 0.04 Å, which is averaged out in the structure that is given.", "Without a U, the gap in r²SCAN of a compound with moments on an open d shell can be several times too narrow."]}, "run_times": {"relaxation_and_ground_state": ["r²SCAN single point, 24 runs (18 atoms): from 8 s (24 k-points, light settings) to 25 s (40 k-points, spin-polarised) on 4 vCPUs (AMD EPYC), summing to 6.3 min.", "r²SCAN single point, 22 runs (spin-polarised): from 8 s (36 atoms, 12 k-points, light settings) to 43 s (36 atoms, 90 k-points) on 16 vCPUs (AMD EPYC), summing to 4.8 min.", "r²SCAN relaxation, 3 runs (spin-polarised, 5 steps): from 15 s (18 atoms, 40 k-points) to 35 s (36 atoms, 20 k-points) on 16 vCPUs (AMD EPYC), summing to 69 s.", "r²SCAN single point with band energies, 2 runs (36 atoms, 90 k-points, spin-polarised): 1.9 min (bands at 35 k-points) and 2.4 min (bands at 52 k-points) on 16 vCPUs (AMD EPYC).", "Together these used 3.1 vCPU-hours."]}}